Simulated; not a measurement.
{"formula": "RhIrO4", "space_group": "I4_1md", "property": "plasma frequency and Fermi velocity", "method": {"name": "r²SCAN", "program": "The DFT code and BoltzTraP2 26.3.1", "known_error": "In our tests on 28 metals, its plasma frequencies missed the measured ones by 13% in the median and were mostly too high, most of all in the magnets Fe and FeSn, at 1.7 and 2.6 times the measured."}, "notes": ["BoltzTraP2 interpolated the bands from 163 irreducible k-points. The sums over the Fermi surface are at 300 K, without spin–orbit coupling. The plasma frequency is Drude's, unscreened. All electrons are taken to have one mean free path λ, which isn't calculated. Correlations that make electrons heavier are left out."], "structure": {"cell": {"a": 6.35, "c": 6.245}, "sites": [["Rh", "4a", 0, 0, 0], ["Ir", "4a", 0, 0, 0.498], ["O", "8b", 0, 0.1911, 0.2505], ["O", "8b", 0, 0.1942, 0.7473]], "relaxed_in": "r²SCAN", "starting_structure": "a calculated one from the Open Quantum Materials Database"}, "values": {"plasma_frequency_eV": 3.24, "rms_fermi_velocity_1e5_m_per_s": 2.8, "resistivity_times_mean_free_path_1e-16_ohm_m2": 14.0, "lowest_plasma_frequency_eV": 2.93, "highest_plasma_frequency_eV": 3.39, "resistivity_times_mean_free_path_along_best_axis_1e-16_ohm_m2": 13.3, "resistivity_times_mean_free_path_along_worst_axis_1e-16_ohm_m2": 14.4}, "ground_state": {"method": "r²SCAN", "program": "dft", "energy_above_hull_meV_per_atom": 6, "magnetic_order": "none"}, "notes_on_the_results": {"notes": ["The plasma frequency is 3.39 eV in the ab plane and 2.93 along c, with a root mean square of 3.24. On their own k-mesh, these sums have 0.54 states per eV and atom at the Fermi level.", "The resistivity times λ is 14.4 × 10⁻¹⁶ Ω m² in the ab plane and 13.3 along c, with a harmonic mean of 14.0.", "The remaining notes are on the crystal's structure and ground state.", "The crystal lies 6 meV per atom above another structure of this formula, one from OQMD in space group Cmmm."]}, "run_times": {"this_property": ["r²SCAN single point with band energies (12 atoms, 7×7×7 k-mesh, bands at 66 k-points): 20 s on 4 vCPUs (AMD EPYC).", "r²SCAN single point with band energies, 2 runs (12 atoms, 7×7×7 k-mesh): 12 s (bands at 163 k-points) and 20 s (bands at 320 k-points) on 16 vCPUs (AMD EPYC).", "BoltzTraP2, band interpolation and Boltzmann transport, 2 runs (12 atoms, 5 bands): 3 s (66 irreducible k-points) and 3 s (163 irreducible k-points) on 4 vCPUs (AMD EPYC).", "Together these used 10 vCPU-minutes."]}}